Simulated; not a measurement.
{"formula": "CuNiMn4Se8", "space_group": "F-43m", "property": "electric field gradients and quadrupole couplings", "method": {"name": "r²SCAN", "program": "dft", "known_error": "In our tests on 74 crystals, none a known magnet or with a U, 83 quadrupole couplings lay typically 10% from the measured ones, but small ones can be far off, and in four salts with nearly degenerate d orbitals Fe's Mössbauer splittings were mostly 1.6 to 3 times too large."}, "notes": ["The gradients are for atoms at rest. Vzz is the tensor's principal value of largest size. A coupling is the size of eQVzz/h, for the isotope's tabulated quadrupole moment Q (Stone, IAEA, INDC(NDS)-0833, 2021). A site's number counts its element's sites in the structure's order.", "The gradients are those of the magnetic state, whose order, uneven filling of the orbitals or slight distortion can give a site a gradient or an asymmetry that the structure's symmetry forbids. Where it makes a site's atoms differ, the largest is given. An NQR line leaves out the hyperfine field of that order, which would split it.", "The remaining notes are on the crystal's structure and ground state.", "Without a U, r²SCAN can turn an insulating sulfide or selenide with moments into a metal, as r²SCAN did GaV₄S₈ in our tests, though most such metals had no gap in HSE06 either.", "r²SCAN can give a metal moments that are too large, or that the real one lacks, and can choose the wrong order."], "caution": "Some of these results are doubtful; see the notes after them.", "structure": {"cell": {"a": 10.426}, "sites": [["Cu", "4a", 0, 0, 0], ["Ni", "4c", 0.25, 0.25, 0.25], ["Mn", "16e", 0.6252, 0.6252, 0.6252], ["Se", "16e", 0.3796, 0.3796, 0.3796], ["Se", "16e", 0.8689, 0.8689, 0.8689]], "relaxed_in": "r²SCAN", "starting_structure": "a guess, made by putting other elements into another crystal's structure, and relaxing or resizing it with learned potentials"}, "values": {"sites": {"Cu": {"Vzz_1e21_V_per_m2": 0.0}, "Ni": {"Vzz_1e21_V_per_m2": 0.0}, "Mn": {"Vzz_1e21_V_per_m2": -0.02}, "Se1": {"Vzz_1e21_V_per_m2": 1.58, "asymmetry": 0.0}, "Se2": {"Vzz_1e21_V_per_m2": 1.82, "asymmetry": 0.0}}}, "ground_state": {"method": "r²SCAN", "program": "dft", "energy_above_hull_meV_per_atom": 10, "magnetic_order": "ferrimagnetic"}, "notes_on_the_results": {"notes": ["At Mn, a coarser mesh of k-points changes the gradient by 207%.", "Among the atoms of Mn, Vzz lies along 4 different directions.", "By Löwdin's projections, Mn's d orbitals hold 5.39 electrons, and dxy + dx²−y² − (dxz + dyz)/2 − dz² is 0.00, with z along the axis of Vzz. These counts move charge from anions to cations, so they compare only between sites with like neighbours, and to about 0.03 electron. A positive imbalance makes Vzz more positive, but uneven p orbitals, which aren't counted, often outweigh it.", "At Se1 and Se2, a coarser mesh of k-points may change the gradient by up to a quarter, or by 0.04 × 10²¹ V/m² where it is small.", "At Mn the asymmetry comes out as 0.00, with Vzz along ⟨111⟩, and 55Mn's coupling and highest NQR line as 0.124 and 0.037 MHz. Only Vzz is given as a value, and it shows only that the gradient is near zero, since in a metal so small a one may be mostly the k-mesh's noise."]}, "run_times": {"this_property": ["r²SCAN single point with electric field gradients (14 atoms, 9×9×9 k-mesh, spin-polarised): 58 s on 16 vCPUs (AMD EPYC).", "r²SCAN single point with electric field gradients (14 atoms, 7×7×7 k-mesh, spin-polarised): 1.9 min on 4 vCPUs (AMD EPYC).", "r²SCAN single point (14 atoms, 7×7×7 k-mesh, spin-polarised): 2.2 min on 4 vCPUs (AMD EPYC).", "Together these used 32 vCPU-minutes."]}}